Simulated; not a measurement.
{"property": "adsorption energy", "adsorbate": "Mo(CO)6", "adsorbate_name": "hexacarbonylmolybdenum", "adsorbate_formula": "C6MoO6", "surface": "TiN(111), with a full layer of O in the places of the next N", "series": ["Adsorption of compounds of Mo on TiN(111), with a full layer of O in the places of the next N, changing the ligands", "Adsorption of Mo(CO)6 on TiN(111), changing how the surface is ended"], "definition": "The energy of the slab with one adsorbate, less those of the relaxed clean slab and the free adsorbate, so that a negative one means binding. It has no zero-point, thermal or spin–orbit term.", "method": "Plane-wave PAW DFT, with a dipole correction and Gaussian smearing of 0.2 eV, extrapolated to none. r²SCAN+rVV10 relaxed the slabs at a cutoff of 570 eV with a shifted 2×2 mesh, and their energies are single points with a shifted 3×3 mesh. rev-vdW-DF2 and vdW-DF2 each relaxed the lowest structure and its references again, with no search of its own (so a looser form may be lower in it) and with the slab scaled to its own lattice, at 510 eV (570 for vdW-DF2). The free adsorbate is in a box, at Γ with 0.01 eV of smearing, relaxed from a conformer that the learned potential OrbMol chose. The DFT code's cutoffs are the middle of a smooth edge, and its single points have its search for lower electronic states. The slab's runs have no spin, and that with the adsorbate was tested for a magnetic state.", "slab": "The slab was cut from the bulk crystal, with 7 atomic layers, of which 4 are Ti. The lowest 3 are held at the bulk's places. A held layer of O covers its back. Its cell has 48 Ti, 36 N and 24 O, and one adsorbate on one side, which is 1.08 per nm².", "search": "The learned potential PET-MAD with D3 and another learned potential proposed poses from 240 starts and 64 further moves. DFT took a few steps in 10 trials, and went on to relax 5. The search was for the whole molecule, and didn't look for its reactions, whose products may lie much lower. Starts were put in contact, so a barrier may lie between the gas and a structure here.", "known_errors": "This sort of face wasn't checked against measurements. On others r²SCAN+rVV10 mostly bound small adsorbates too strongly, with mean errors of 23% for atoms, radicals and CO on bare metals, 31% for other molecules there and 41% on bare conducting compounds. Against the RPA on its own structures, on Cu, Ru, Mo and TiN, r²SCAN+rVV10 bound molecules more strongly by 0.42 eV on average (44%, in 38 cases), and atoms and radicals by 0.45 eV (12%, in 17). rev-vdW-DF2 did so by 21% and 13%. In 70 random cases, two searches that were at least as thorough as this one differed by over 0.05 eV in five (by up to 1.2 eV, or about 50%), and in a sixth only one of them found a minimum with the molecule whole. So a lower structure is missed in a few per cent or more. In 25 cases, 1.3 to 2 times the area moved the energy by 0.02 eV on average (1%), and 0.19 at most. On ten metallic faces two more held layers moved CO's and O's energies by 0.06 eV on average (2%), and by 0.13 at most.", "notes": ["The full, ordered layer is an idealised ending."], "adsorption_energy_eV": {"r²SCAN+rVV10": -0.47, "rev-vdW-DF2": -0.35, "vdW-DF2": -0.42}, "agreement": "The 3 functionals agree on the sign. They span 0.12 eV, or 26% of r²SCAN+rVV10's value.", "in_r²SCAN+rVV10": {"geometry": {"about": "A bond here is a distance within 0.4 Å of the sum of two covalent radii, or 0.3 Å with H.", "binding": "No atom of it is within bonding distance of the surface, and it has no ordinary hydrogen bond.", "pair_that_comes_nearest_to_a_bond_ang": {"adsorbate O to surface Ti": 3.49}, "height_of_its_lowest_O_over_the_outermost_O_ang": 2.56, "largest_move_in_the_slab_but_for_H_ang": {"Ti": 0.01}, "shortest_distance_to_its_periodic_images_ang": 5.66}, "parts_of_the_energy_eV": {"straining_the_slab": 0.0, "straining_the_adsorbate": 0.01, "between_its_periodic_images_without_the_slab": -0.01, "joining_the_two_in_those_shapes": -0.47}, "rVV10's_term_within_the_whole_eV": -0.4, "bader_charges_e": {"net_on_the_adsorbate's_atoms": -0.01}, "dipole_of_the_free_adsorbate_debye": 0.0, "work_function_clean_and_covered_eV": [5.64, 5.6], "d_band_centre_of_the_clean_site_from_the_fermi_level_eV": {"Ti": 0.7}, "other_relaxed_structures": [{"binding": "1 of its O is bonded to 1 Ti of the surface. Within the slab 3 Ti–N bonds opened.", "closest_bonds": ["adsorbate O (which had bonds to 1 C) to surface Ti (which had 3 N and 3 O among its neighbours), 2.10 Å"], "energy_from_the_same_zero_eV": 0.14}], "structure": {"about": "In Å, from the slab's nearest atom, with z along the outward normal.", "cell_ang": [[10.347, 0.0, 0.0], [-5.174, 8.961, 0.0], [0.0, 0.0, 30.0]], "adsorbate": ["Mo 0.85 -1.48 4.26", "C 2.30 -0.56 3.13", "O 3.14 -0.03 2.57", "C 2.33 -2.25 5.46", "O 3.15 -2.67 6.14", "C 0.93 -3.20 3.13", "O 0.98 -4.19 2.57", "C 0.76 0.19 5.45", "O 0.71 1.11 6.12", "C -0.67 -0.69 3.13", "O -1.55 -0.24 2.56", "C -0.56 -2.39 5.45", "O -1.34 -2.89 6.11"], "nearest_atoms_of_the_slab": ["O 0.00 0.00 0.00", "O -0.01 -2.98 0.00", "O 2.58 -1.50 0.00", "O -2.59 -1.50 0.00", "O 2.58 -4.48 0.00", "O 2.58 1.50 0.00", "O -2.59 1.50 0.00", "O 5.17 0.00 0.00", "O -0.01 -5.97 0.00", "Ti -1.73 0.01 -0.92", "Ti 0.86 -4.47 -0.92", "Ti 3.45 0.01 -0.91"]}}, "as_the_other_functionals_relaxed_it": {"rev-vdW-DF2": {"lattice_longer_by_percent": 0.1, "distance_from_its_O_to_Ti_ang": 3.6}, "vdW-DF2": {"lattice_longer_by_percent": 2.5, "distance_from_its_O_to_Ti_ang": 3.46, "note": "Relaxed again without the adsorbate, its slab ended 0.02 eV below its first form in this functional, and its energies count from that lower one."}}, "orbital_levels_from_the_vacuum_eV": {"about": "An empty level within 1.2 eV of the vacuum is left out.", "r²SCAN+rVV10": {"free_adsorbate": {"highest_filled": -6.56, "lowest_empty": -2.65}}}, "runs_below": "They are those on the slab with its adsorbate, and any that ran out of memory. The references' had like inputs, and are left out with their warnings. The first steps were stopped after six on purpose, which the DFT code can call a failure.", "run_times": ["relaxations with a learned potential, and not DFT (121 atoms): 24 s on one shared H100.", "search for poses with the learned potential PET-MAD-S 1.6.0 and D3 (121 atoms): 1,038 s on 16 vCPUs (Intel Xeon).", "r²SCAN+rVV10 first steps from several poses in the DFT code, 3 runs (121 atoms): 776 to 1,614 s each on 8 vCPUs (Intel Xeon).", "r²SCAN+rVV10 relaxation, 5 runs (121 atoms): 73 to 1,140 s each on 8 vCPUs (AMD EPYC, Intel Xeon).", "r²SCAN+rVV10 single point (121 atoms): 850 s on 16 vCPUs (AMD EPYC).", "r²SCAN+rVV10 single point, 3 runs (121 atoms): 406 to 1,815 s each on 8 vCPUs (AMD EPYC, Intel Xeon).", "run in the DFT code that needed more memory: 558 s on 8 vCPUs (AMD EPYC).", "rev-vdW-DF2 relaxation (121 atoms): 911 s on 8 vCPUs (Intel Xeon).", "rev-vdW-DF2 single point (121 atoms): 109 s on 8 vCPUs (AMD EPYC).", "vdW-DF2 relaxation (121 atoms): 1,076 s on 8 vCPUs (Intel Xeon).", "vdW-DF2 single point (121 atoms): 438 s on 16 vCPUs (Intel Xeon)."]}